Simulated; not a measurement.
{"formula": "NiSi", "space_group": "Pnma", "property": "relaxed structure and ground state", "method": {"name": "HSEsol", "program": "dft", "in_general": "The crystal is relaxed with density functional theory in a plane-wave PAW code, using HSEsol, a hybrid of PBEsol with a quarter of exact exchange at short range, with spin. DFT starts from a learned potential's guess (PET-MAD or PET-OMat) where that lies near the starting structure, and from the starting structure too where the guess goes far. A few collinear magnetic orders are tried wherever a moment survives, and the relaxation keeps the starting symmetry unless such an order lowers it. All this is at 0 K, for perfectly ordered crystals, without zero-point energy, spin–orbit coupling, a Hubbard U or long-range dispersion forces. Here r²SCAN relaxes each crystal first and searches its magnetic orders. HSEsol then relaxes it again on a coarser k-mesh, and its energy is corrected to the usual mesh by the change that r²SCAN shows between the two. In HSE06, where we tested it, that leaves an error of about 2 meV per atom in an insulator, and up to 20 in a metal. Where both functionals give a crystal no moments and a gap of over 0.15 eV, and r²SCAN shows that the coarser mesh displaces its structure, that is corrected in the same way.", "caveats": ["Elemental Ni's magnetic order and energy are in doubt, since its d orbitals have several states. In our tests in HSE06, a ferromagnet of lower symmetry lay 0.05 eV per atom below the cubic one that was compared.", "HSEsol keeps HSE06's screening length, which HSE06's authors chose partly by its agreement with 13 solids' measured band gaps."]}, "notes": ["HSEsol began from r²SCAN's result, and ran on a coarser k-mesh. Its energy is corrected to the usual mesh by the change that r²SCAN shows between the two, which in a metal leaves it uncertain by 5 to 20 meV per atom.", "Elemental Ni's magnetic order and energy are in doubt, since its d orbitals have several states. In our tests in HSE06, a ferromagnet of lower symmetry lay 0.05 eV per atom below the cubic one that was compared."], "values": {"volume_Å3_per_atom": 11.52, "density_g_per_cm3": 6.25, "formation_energy_eV_per_atom": -0.6, "band_gap_eV": 0.0, "magnetic_order": "none"}, "structure": {"cell": {"a": 5.057, "b": 3.34, "c": 5.458}, "sites": [["Ni", "4c", 0.0086, 0.25, 0.1867], ["Si", "4c", 0.1796, 0.25, 0.5883]], "relaxed_in": "HSEsol", "starting_structure": "a measured one from the Crystallography Open Database", "before_relaxation": {"space_group": "Pnma", "cell": {"a": 5.173, "b": 3.338, "c": 5.605}, "sites": [["Ni", "4c", 0.0078, 0.25, 0.1875], ["Si", "4c", 0.1787, 0.25, 0.5825]]}}, "measured": ["Measured at an unlisted temperature: a = 5.173 Å, b = 3.338 Å and c = 5.605 Å (Lord et al., Journal of Applied Crystallography, 2015; COD 2300558). The relaxed volume is 4.8% smaller. In the measured cell, the relaxed fractional coordinates put every atom within 0.04 Å of its measured place."], "notes_on_the_results": {"notes": ["Relaxed NiSi: space group Pnma, 8 atoms in the primitive cell, 11.52 Å³ per atom, 6.25 g/cm³", "Neighbours: Ni has 6 Si (1 at 2.24, 2 at 2.28 and 3 at 2.36 Å) and 4 Ni (2 at 2.62 and 2 at 2.64 Å). Si has 6 Ni (1 at 2.24, 2 at 2.28 and 3 at 2.36 Å) and 2 Si at 2.65 Å.", "Formation energy: −0.600 eV per atom, from ferromagnetic fcc Ni (space group Fm-3m) and Si (space group Fd-3m).", "Magnetism: no moments. No lower state with moments came from a search in r²SCAN, or from a start with high spins in HSEsol.", "r²SCAN had relaxed the crystal to 11.89 Å³ per atom.", "Band gap (HSEsol): none, so it is a metal."]}, "run_times": {"this_calculation": ["r²SCAN single point, 7 runs (8 atoms): from 3 s (128 k-points) to 8 s (924 k-points) on 4 vCPUs (AMD EPYC), summing to 39 s.", "r²SCAN relaxation (8 atoms, 400 k-points, 8 steps): 22 s on 16 vCPUs (AMD EPYC).", "HSEsol single point, 3 runs (8 atoms, 128 k-points): from 64 s to 3.0 min (spin-polarised) on 16 vCPUs (AMD EPYC), summing to 5.2 min.", "HSEsol relaxation (8 atoms, 128 k-points, 6 steps): 91 s on 16 vCPUs (AMD EPYC).", "Together these used 1.9 vCPU-hours."]}}